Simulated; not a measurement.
{"what": "The least recoil energy that knocks SiH off a surface, as in sputtering and in the ion step of plasma atomic layer etching", "surface": "4H-SiC(0001), with one H on each top Si atom", "kick": "It's given to the group SiH, led by its Si, 25° from the outward normal, towards one azimuth that was drawn at random from those with no atom straight ahead.", "series": "Other records change the material, its ending, the modifier, its coverage, the kicked atoms or the angle.", "method": "Born–Oppenheimer molecular dynamics in plane-wave PAW DFT, with r²SCAN in VASP, a cutoff of 400 eV and no dipole correction. It has a shifted 2×2 mesh, Gaussian smearing of 0.08 eV, whose free energy it follows, and the PAW files C, H and Si.", "search": "The kicked atoms are given one common velocity, and the rest start still, at 0 K. Velocity Verlet moves them on VASP's forces, with no thermostat and a time step that keeps each move under about 0.1 Å. As bonds stretch, the electrons are solved again from spin-polarised starts, and a lower state is taken. A trial near the threshold then goes back to about where that state became the lower. The energy that it still gains is added to the outward motion of the kicked atoms and their ligands. A trial ends once the leading atom has turned back, or has come clear, with whatever it carries, by 2.5 Å more than the covalent radii's sum and at least 4 Å, or by 0.8 Å less once it's over the whole slab and pulled by under 0.2 eV/Å. One that does neither in 1.6 ps or 700 steps, or that nears the slab's next image, counts as not leaving. One that is clear counts as leaving if it has energy to spare. That is its kinetic energy along the normal, less the binding that remains and the numerical drift of the total energy, of which a hot molecule, or one with atoms that weren't kicked, is charged only its rise's share. The binding comes from the slab and the fragment calculated apart, each neutral and as it stands. Kicks are tried until one that takes it off and one that doesn't lie within 6%. That assumes that a stronger kick never does less, which can fail where the atom runs into others or can take them with it. Where that seemed likely, a weaker kick was tried too.", "limits": "This is one site and one direction, and counts only the first flight. What leaves is taken to be neutral, and the electrons stay in their lowest state that was found. Their total spin is free to change, which a real flight may be too quick for, and would then cost more. There are no vibrations, which would spread the threshold, and no spin–orbit coupling, which would lower it for a heavy open-shell atom. It isn't the ion energy at which sputtering begins, since an ion passes on only part of its energy, and that has to be turned outwards.", "check_against_measurements": "Three thresholds in r²SCAN were checked against electron-beam damage. A threshold's largest part is the energy to free an atom, which was checked by 24 elements' cohesive energies, without zero-point or spin–orbit terms. In r²SCAN those are a mean of 0.36 eV (6%) off, and the differences between elements 0.51 eV (25%), of which 94% have the right sign. The three thresholds meet the marks that were set beforehand, and those differences miss theirs, of 20%. Neither check has a surface of this sort, so it's unchecked.", "slab": "C₄₈H₂₄Si₄₈, over 98 Å². The slab was cut from the bulk crystal, with 4 bilayers and an H-capped back. The lowest bilayer and its H are held. It ends on a hexagonally stacked bilayer, which is one of this polytype's two sorts of terrace. Its lattice is r²SCAN+rVV10's, from our DFT code. Its free atoms were relaxed in r²SCAN in VASP, to a largest force of 0.01 eV/Å.", "threshold_in_r²SCAN": {"eV": 14.5, "between_eV": [14.13, 14.91], "found": "as the middle of those two kicks, to within 2.7%", "the_Si_leaves_just_above_it_as": "SiH", "ratio_to_the_frozen_removal_energy": 1.41}, "the_kicked_atoms": {"about": "In r²SCAN, before the kick. Bonds are judged by distance, up to 1.25 times the covalent radii's sum, but none is counted between a compound's cations, and only one for an H on a non-metal. Bader's charges scatter by about 0.1 e between like atoms, and divide a bond between the host's own atoms unreliably.", "kicked_mass_Da": 29.1, "depth_of_the_Si_under_the_highest_atom_Å": 1.49, "bonds_to_the_rest_Å": {"Si–C": [1.88, 1.88, 1.88]}, "bonds_within_the_group_Å": {"Si–H": [1.49]}, "Bader_charges_e": {"the_kicked_Si": 2.69, "the_whole_group": 2.05, "mean_of_the_atoms_that_hold_it": {"C": -2.73}}, "the_slab's_gap_on_these_k_points_eV": 3.14}, "frozen_removal_energy": {"about": "The energy to take the kicked atoms far away with every atom frozen, theirs and the slab's, as single points on the r²SCAN structure. The slab and the free atoms are each neutral, and each the lowest that a few starting spins led to. The other methods start from r²SCAN's electronic states, and only rVV10 has long-range dispersion. Nothing relaxes, so it's more than a desorption energy.", "eV": {"r²SCAN": 10.27, "r²SCAN+rVV10": 10.5, "PBEsol": 10.71, "RPBE": 9.41, "HSE06": 10.54}, "the_methods": "agree that it costs energy", "spread_eV": 1.3, "spread_%_of_r²SCAN's": 12.7, "moments_in_r²SCAN_μB": {"free SiH": 1, "the slab that is left": 1.0}}, "trials_in_r²SCAN": [{"kick_eV": 14.13, "outcome": "the Si turned back", "after_fs": 298, "steps_calculated": 306, "highest_rise_of_the_group's_centre_Å": 3.65, "gained_by_changes_of_spin_state_eV": 0.06, "drift_of_the_total_energy_%_of_the_kick": 0.0}, {"kick_eV": 14.91, "outcome": "SiH leaves", "after_fs": 122, "steps_calculated": 118, "highest_rise_of_the_group's_centre_Å": 4.43, "kinetic_energy_along_the_normal_eV": 0.84, "binding_that_remains_eV": 0.07, "spare_eV": 0.75, "gained_by_changes_of_spin_state_eV": 0.05, "drift_of_the_total_energy_%_of_the_kick": 0.2}, {"kick_eV": 16.19, "outcome": "SiH leaves", "after_fs": 98, "steps_calculated": 104, "highest_rise_of_the_group's_centre_Å": 4.66, "kinetic_energy_along_the_normal_eV": 1.98, "binding_that_remains_eV": 0.05, "spare_eV": 1.91, "gained_by_changes_of_spin_state_eV": 0.01, "drift_of_the_total_energy_%_of_the_kick": 0.1}], "the_slowest_flight_that_left": {"about": "In r²SCAN, after the kick of 14.91 eV. The rise, the kinetic energy and the pull are along the normal, for the centre of mass of the kicked atoms with any ligands that hung on them, less any that have broken away. Their moment is that within the PAW spheres, which hold only part of it.", "columns": ["fs", "rise_Å", "kinetic_energy_eV", "the_cell's_potential_energy_eV", "pull_back_eV_per_Å", "moment_μB"], "rows": [[6.51, 0.57, 10.13, 2.55, 6.4, 0.0], [12.6, 1.02, 6.89, 6.01, 7.37, 0.0], [21.88, 1.56, 3.59, 9.48, 4.38, 0.01], [32.69, 2.02, 2.23, 9.82, 1.81, 0.0], [47.35, 2.52, 1.34, 10.34, 1.33, 0.0], [64.85, 3.02, 1.17, 11.09, 0.28, 0.2], [83.75, 3.52, 0.95, 10.76, 0.38, 0.25], [103.76, 4.0, 0.87, 10.92, 0.06, 0.27]], "hardest_pull_eV_per_Å": 7.4, "at_a_rise_of_Å": 0.95, "as_SiH_comes_clear": {"angle_from_the_normal_deg": 56, "kinetic_energy_of_its_sideways_motion_eV": 1.85, "kinetic_energy_of_its_rotation_and_vibration_eV": 0.01, "kinetic_energy_of_the_slab_eV": 1.18, "largest_move_of_an_atom_of_the_slab_Å": 0.39}}, "tests_of_the_method": {"The frozen removal energy in r²SCAN on a Γ-centred 3×3 mesh": {"eV": 10.27, "difference_eV": 0.0, "difference_%": 0.0}}, "structure": {"about": "In Å, with atoms counted from 0.", "cell": [[10.652, 0.0, 0.0], [-5.326, 9.225, 0.0], [0.0, 0.0, 24.8]], "symbols": ["C", "C", "C", "C", "C", "C", "C", "C", "C", "C", "C", "C", "Si", "Si", "Si", "Si", "Si", "Si", "Si", "Si", "Si", "Si", "Si", "Si", "C", "C", "C", "C", "C", "C", "C", "C", "C", "C", "C", "C", "Si", "Si", "Si", "Si", "Si", "Si", "Si", "Si", "Si", "Si", "Si", "Si", "C", "C", "C", "C", "C", "C", "C", "C", "C", "C", "C", "C", "Si", "Si", "Si", "Si", "Si", "Si", "Si", "Si", "Si", "Si", "Si", "Si", "C", "C", "C", "C", "C", "C", "C", "C", "C", "C", "C", "C", "Si", "Si", "Si", "Si", "Si", "Si", "Si", "Si", "Si", "Si", "Si", "Si", "H", "H", "H", "H", "H", "H", "H", "H", "H", "H", "H", "H", "H", "H", "H", "H", "H", "H", "H", "H", "H", "H", "H", "H"], "positions": [[-2.663, 4.612, 3.098], [-2.663, 7.687, 3.098], [0.0, 0.0, 3.098], [0.0, 3.075, 3.098], [0.0, 6.15, 3.098], [2.663, 1.537, 3.098], [2.663, 4.612, 3.098], [2.663, 7.687, 3.098], [5.326, 0.0, 3.098], [5.326, 3.075, 3.098], [5.326, 6.15, 3.098], [7.989, 1.537, 3.098], [-1.775, 6.15, 3.729], [3.551, 0.0, 3.729], [0.888, 1.537, 3.729], [0.888, 4.612, 3.729], [0.888, 7.687, 3.729], [3.551, 3.075, 3.729], [3.551, 6.15, 3.729], [8.876, 0.0, 3.729], [6.214, 1.537, 3.729], [6.214, 4.612, 3.729], [-4.438, 7.687, 3.729], [-1.775, 3.075, 3.729], [-1.775, 6.15, 5.618], [3.551, 0.0, 5.618], [0.888, 1.537, 5.618], [0.888, 4.612, 5.618], [0.888, 7.687, 5.618], [3.551, 3.075, 5.618], [3.551, 6.15, 5.618], [8.877, 0.0, 5.618], [6.214, 1.537, 5.618], [6.214, 4.612, 5.618], [-4.438, 7.687, 5.618], [-1.775, 3.075, 5.618], [-2.663, 4.612, 6.244], [-2.663, 7.687, 6.244], [0.0, 0.0, 6.244], [0.0, 3.075, 6.244], [0.0, 6.15, 6.244], [2.663, 1.537, 6.244], [2.663, 4.612, 6.244], [2.663, 7.687, 6.244], [5.326, 0.0, 6.244], [5.326, 3.075, 6.244], [5.326, 6.15, 6.244], [7.989, 1.537, 6.244], [-2.662, 4.612, 8.13], [-2.662, 7.687, 8.13], [0.001, 0.0, 8.13], [0.001, 3.075, 8.13], [0.001, 6.15, 8.13], [2.664, 1.537, 8.13], [2.664, 4.612, 8.13], [2.664, 7.687, 8.13], [5.327, 0.0, 8.13], [5.327, 3.075, 8.13], [5.327, 6.15, 8.13], [7.99, 1.537, 8.13], [-0.887, 4.612, 8.763], [-0.887, 7.687, 8.763], [1.776, 0.0, 8.763], [1.776, 3.075, 8.763], [1.776, 6.15, 8.763], [4.439, 1.537, 8.763], [4.439, 4.612, 8.763], [4.439, 7.687, 8.763], [7.102, 0.0, 8.763], [7.102, 3.075, 8.763], [-3.55, 6.15, 8.763], [-0.887, 1.537, 8.763], [-0.887, 4.612, 10.658], [-0.887, 7.687, 10.658], [1.776, 0.0, 10.658], [1.776, 3.075, 10.658], [1.776, 6.15, 10.658], [4.439, 1.537, 10.658], [4.439, 4.612, 10.658], [4.439, 7.687, 10.658], [7.102, 0.0, 10.658], [7.102, 3.075, 10.658], [-3.55, 6.15, 10.658], [-0.887, 1.537, 10.658], [-2.662, 4.612, 11.272], [-2.662, 7.687, 11.272], [0.001, 0.0, 11.272], [0.001, 3.075, 11.272], [0.001, 6.15, 11.272], [2.664, 1.537, 11.272], [2.664, 4.612, 11.272], [2.664, 7.687, 11.272], [5.327, 0.0, 11.272], [5.327, 3.075, 11.272], [5.327, 6.15, 11.272], [7.99, 1.537, 11.272], [-2.663, 4.612, 2.0], [-2.663, 7.687, 2.0], [0.0, 0.0, 2.0], [0.0, 3.075, 2.0], [0.0, 6.15, 2.0], [2.663, 1.537, 2.0], [2.663, 4.612, 2.0], [2.663, 7.687, 2.0], [5.326, 0.0, 2.0], [5.326, 3.075, 2.0], [5.326, 6.15, 2.0], [7.989, 1.537, 2.0], [-2.662, 4.612, 12.761], [-2.662, 7.687, 12.761], [0.001, 0.0, 12.761], [0.001, 3.075, 12.761], [0.001, 6.15, 12.761], [2.664, 1.537, 12.761], [2.663, 4.612, 12.761], [2.663, 7.687, 12.761], [5.327, -0.001, 12.761], [5.327, 3.074, 12.761], [5.327, 6.149, 12.761], [7.99, 1.537, 12.761]], "held_atoms": [0, 1, 2, 3, 4, 5, 6, 7, 8, 9, 10, 11, 12, 13, 14, 15, 16, 17, 18, 19, 20, 21, 22, 23, 96, 97, 98, 99, 100, 101, 102, 103, 104, 105, 106, 107], "kicked_atoms": [84, 108], "direction_of_the_kick": [-0.243, -0.346, 0.906], "moves_of_over_0.2_Å_by_the_end_of_the_trial_at_14.91_eV": {"Si 84": [-2.79, -2.82, 4.46], "H 108": [-2.94, -4.22, 3.57], "H 117": [0.39, 0.02, 0.04]}}, "run_times": ["r²SCAN relaxation in VASP (120 atoms): 690 s on 32 vCPUs (Intel Xeon).", "single point in VASP (r²SCAN), 6 runs (118 to 120 atoms): 85 to 1,390 s each on 32 vCPUs (AMD EPYC, Intel Xeon).", "single points of a free atom or molecule in VASP, in several spin states (r²SCAN), 3 runs (2 atoms): 33 to 37 s each on 16 vCPUs (AMD EPYC).", "a leg of a r²SCAN trajectory in VASP, 14 runs (120 atoms): 1,264 to 5,105 s each on 32 vCPUs (AMD EPYC, Intel Xeon).", "single points in VASP (r²SCAN, r²SCAN+rVV10, PBEsol, RPBE), 2 runs (118 to 120 atoms): 149 to 467 s each on 32 vCPUs (Intel Xeon).", "single points of a free atom or molecule in VASP, in several spin states (r²SCAN, r²SCAN+rVV10, PBEsol, RPBE) (2 atoms): 56 s on 16 vCPUs (AMD EPYC).", "r²SCAN single point in VASP, with Bader's charges by critic2 (120 atoms): 109 s on 32 vCPUs (AMD EPYC).", "single points in VASP (r²SCAN, HSE06), 2 runs (118 to 120 atoms): 1,027 to 2,169 s each on 32 vCPUs (AMD EPYC).", "single points of a free atom or molecule in VASP, in several spin states (r²SCAN, HSE06) (2 atoms): 41 s on 16 vCPUs (Intel Xeon)."]}